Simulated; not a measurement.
{"material": "amorphous In₅₅Sn₄₅ oxide", "family": "amorphous oxide semiconductors", "design": {"base": "Sn", "second": "In", "second_percent": 55, "third": null, "third_percent": 0, "fourth": null, "fourth_percent": 0}, "nominal_atomic_percent": {"In": 20.18, "O": 63.3, "Sn": 16.51}, "method": "One cell of this glass, which learned potentials quenched from the melt and DFT then relaxed. One cell's values scatter about the glass's. Springs kept the hot anions from pairing. So fast a quench leaves more disorder than a real glass has, and the composition may really crystallise or unmix. VASP then calculated the cells in r²SCAN+rVV10 at one k-point, without spin. A cell counts as relaxed if no force is over 0.15 eV/Å. A learned potential proposes how the ions follow a strain or a field, and directions in which it slides are pinned. That can leave one cell's modulus a fifth too high. The moduli are Voigt's averages, an upper bound. Neighbours are counted within 1.32 times the cation's usual distance to its three nearest anions, and their means are over the cations. The mean bond length averages each kind of bond's median. The formation energy is from the elements' crystals and molecules, whose runs had their own cutoff and k-meshes, with no correction. The electrons' responses are plain r²SCAN's. ε∞ is from our DFT code, by perturbation theory on a 3×3×3 mesh, with the cells as VASP had relaxed them. The ions' part of κ is VASP's, with Born charges from a finite field at one k-point. The spectrum is VASP's, of independent electrons on a 3×3×3 mesh, with the empty bands raised by HSE06's shift. Tauc's line is fitted where α is 30,000 to 200,000 per cm, and no gap is given where it ends well below the cells' lowest transitions. The index is at 633 nm, from our DFT code's ε∞, with that spectrum's dispersion.", "check_against_measurements": {"summary": "Against measurements on dense films and bulk glasses of oxides and oxynitrides, this method's mean error, and its root-mean-square error in a change, were: density 1% low and 5% (45 cases); Young's modulus 18% low and 21% (29 cases); index 1% high and 3% (34 cases); dielectric constant κ 3% low and 37% (76 cases); Tauc gap 13% low and 23% (31 cases, and 1 with no value). Over amorphous materials of all sorts, they were 1% high and 2% for 50 bond lengths, and 1% high and 13% for 53 coordination numbers. No formation energy or thermal conductivity was compared. Those cases had ε∞ from VASP's finite field at one k-point, so the index and κ with our DFT code's ε∞ haven't been compared with measurements.", "properties": {"density": {"bar": "met", "least_change_taken_as_resolved": "12%"}, "Young's modulus": {"bar": "missed, with an error in a change of 21% (23% among films), against a bar of 11% and 64% for predicting no change", "least_change_taken_as_resolved": "26%"}, "refractive index": {"bar": "missed, with an error in a change of 4.1% among films, against a bar of 3.5% and 19% for predicting no change", "least_change_taken_as_resolved": "7%"}, "dielectric constant κ": {"bar": "missed, with an error in a change of 37% (45% among films), against a bar of 15% and 90% for predicting no change", "least_change_taken_as_resolved": "57%"}, "mean bond length": {"bar": "missed, with an error in a change of 2.7% among films, against a bar of 2% and 22% for predicting no change", "least_change_taken_as_resolved": "4%"}, "mean coordination number": {"bar": "missed, with an error in a change of 13% (15% among films), against a bar of 10% and 69% for predicting no change", "least_change_taken_as_resolved": "17%"}}}, "atoms_in_the_cell": {"In": 20, "O": 62, "Sn": 16}, "density_g_per_cm3": 6.938, "youngs_modulus_gpa": 140.996, "mean_coordination": 5.972, "mean_bond_length_angstrom": 2.131, "formation_energy_ev_per_atom": -1.812, "static_dielectric_constant": 15.094, "refractive_index": 2.174, "bulk_modulus_gpa": 113.554, "shear_modulus_gpa": 54.521, "electronic_dielectric_constant": 4.454, "hse06_gap_between_levels_at_gamma_ev": 2.14, "failures": [], "structure_from_the_learned_potential": {"cubic_cell_side_angstrom": 10.77, "positions_angstrom": {"In": [[7.858, 7.331, 9.306], [9.657, 2.889, 5.42], [7.975, 5.987, 6.285], [10.487, 0.416, 3.365], [5.18, 8.521, 8.074], [9.789, 4.313, 8.496], [4.261, 6.083, 5.344], [10.145, 6.01, 0.712], [1.564, 9.028, 1.102], [2.198, 4.375, 10.505], [2.172, 6.474, 3.007], [9.929, 8.081, 3.515], [1.936, 2.446, 7.721], [4.742, 3.723, 2.769], [7.427, 3.968, 0.428], [0.231, 3.547, 2.782], [7.904, 1.047, 8.476], [8.981, 9.639, 0.389], [4.739, 0.679, 6.429], [1.991, 8.529, 5.955]], "O": [[9.413, 9.908, 4.879], [6.621, 9.915, 3.994], [8.229, 7.531, 4.763], [8.311, 3.877, 6.711], [2.369, 5.222, 4.71], [3.57, 2.681, 0.289], [8.557, 10.028, 7.462], [1.096, 0.517, 8.064], [3.132, 2.362, 3.024], [8.782, 6.913, 2.148], [3.468, 3.83, 8.541], [1.201, 4.864, 1.559], [0.648, 2.094, 4.324], [8.528, 5.475, 10.014], [3.34, 8.09, 1.833], [6.259, 1.053, 9.975], [3.538, 5.948, 10.245], [4.866, 4.161, 4.793], [4.24, 6.847, 7.298], [10.234, 9.644, 2.019], [0.784, 3.018, 9.568], [0.485, 3.793, 6.908], [3.138, 1.991, 6.038], [1.127, 10.452, 5.314], [9.547, 0.443, 9.98], [5.815, 4.068, 9.853], [8.625, 2.841, 9.545], [3.352, 9.51, 7.251], [4.43, 9.478, 9.811], [1.725, 8.476, 9.752], [9.84, 6.136, 7.324], [6.374, 5.51, 1.567], [8.878, 1.777, 3.63], [9.778, 7.903, 10.066], [7.228, 7.668, 7.306], [0.58, 1.814, 1.554], [10.266, 4.666, 4.412], [2.002, 0.037, 0.051], [3.617, 1.124, 8.517], [5.618, 7.245, 4.08], [0.626, 7.299, 4.702], [6.03, 5.086, 7.065], [6.278, 1.733, 4.925], [9.45, 3.735, 1.187], [1.896, 10.668, 2.769], [7.302, 9.233, 10.019], [1.728, 6.618, 7.187], [6.024, 2.139, 7.535], [6.035, 9.948, 6.839], [4.595, 0.054, 1.806], [7.491, 0.026, 1.499], [0.289, 8.76, 7.262], [7.412, 4.903, 4.52], [0.624, 7.367, 1.907], [3.282, 7.88, 4.465], [5.786, 6.943, 9.69], [9.515, 1.557, 6.962], [5.862, 8.369, 1.606], [4.032, 10.554, 4.577], [0.529, 5.615, 9.699], [6.395, 2.691, 2.036], [3.873, 5.5, 2.201]], "Sn": [[7.03, 1.068, 3.165], [2.576, 10.178, 8.983], [4.697, 9.038, 3.339], [7.613, 9.268, 5.774], [4.78, 5.441, 8.649], [4.866, 2.385, 9.382], [0.719, 5.547, 5.827], [7.186, 6.393, 3.21], [10.183, 2.147, 10.731], [6.396, 3.473, 5.923], [0.484, 7.337, 8.637], [4.769, 6.78, 0.862], [2.44, 1.029, 4.465], [2.832, 1.18, 1.431], [5.862, 10.136, 0.357], [10.422, 10.562, 6.795]]}}, "structure_relaxed_by_dft": {"cubic_cell_side_angstrom": 10.748, "positions_angstrom": {"In": [[7.856, 7.313, 9.255], [9.619, 2.881, 5.407], [7.958, 5.971, 6.249], [10.464, 0.418, 3.356], [5.185, 8.523, 8.069], [9.75, 4.294, 8.479], [4.24, 6.067, 5.337], [10.123, 5.995, 0.706], [1.56, 9.014, 1.097], [2.2, 4.369, 10.48], [2.174, 6.453, 2.984], [9.915, 8.067, 3.5], [1.921, 2.453, 7.709], [4.734, 3.712, 2.771], [7.415, 3.955, 0.422], [0.244, 3.549, 2.78], [7.879, 1.001, 8.468], [8.962, 9.596, 0.389], [4.719, 0.676, 6.429], [2.005, 8.514, 5.942]], "O": [[9.389, 9.892, 4.866], [6.6, 9.891, 4.002], [8.218, 7.512, 4.741], [8.284, 3.871, 6.706], [2.347, 5.193, 4.688], [3.574, 2.681, 0.296], [8.57, 9.96, 7.465], [1.09, 0.525, 8.048], [3.126, 2.357, 3.024], [8.763, 6.909, 2.124], [3.45, 3.836, 8.52], [1.218, 4.858, 1.559], [0.638, 2.1, 4.322], [8.507, 5.459, 9.984], [3.347, 8.083, 1.81], [6.243, 1.054, 9.965], [3.524, 5.957, 10.221], [4.836, 4.142, 4.799], [4.23, 6.86, 7.278], [10.221, 9.628, 2.01], [0.783, 3.0, 9.556], [0.46, 3.784, 6.89], [3.123, 1.995, 6.035], [1.124, 10.431, 5.299], [9.542, 0.416, 9.96], [5.798, 4.076, 9.83], [8.594, 2.812, 9.533], [3.365, 9.509, 7.235], [4.414, 9.46, 9.807], [1.727, 8.455, 9.738], [9.807, 6.141, 7.318], [6.375, 5.511, 1.538], [8.847, 1.766, 3.625], [9.765, 7.876, 10.052], [7.197, 7.651, 7.261], [0.587, 1.811, 1.557], [10.219, 4.669, 4.399], [1.991, 0.05, 0.047], [3.603, 1.127, 8.513], [5.611, 7.229, 4.079], [0.616, 7.292, 4.704], [6.011, 5.082, 7.054], [6.254, 1.727, 4.915], [9.438, 3.73, 1.193], [1.9, 10.636, 2.765], [7.284, 9.218, 9.972], [1.736, 6.58, 7.173], [6.003, 2.142, 7.528], [6.062, 9.972, 6.862], [4.596, 0.057, 1.819], [7.491, 0.02, 1.497], [0.33, 8.752, 7.267], [7.385, 4.874, 4.487], [0.622, 7.349, 1.898], [3.271, 7.86, 4.438], [5.787, 6.936, 9.666], [9.463, 1.543, 6.95], [5.873, 8.355, 1.606], [4.015, 10.526, 4.584], [0.53, 5.588, 9.678], [6.384, 2.684, 2.027], [3.885, 5.493, 2.197]], "Sn": [[7.002, 1.062, 3.156], [2.565, 10.16, 8.965], [4.689, 9.025, 3.333], [7.602, 9.247, 5.768], [4.76, 5.447, 8.627], [4.859, 2.39, 9.361], [0.704, 5.537, 5.808], [7.17, 6.38, 3.19], [10.162, 2.126, 10.709], [6.37, 3.463, 5.921], [0.493, 7.311, 8.621], [4.774, 6.773, 0.85], [2.432, 1.033, 4.459], [2.827, 1.18, 1.43], [5.855, 10.114, 0.358], [10.407, 10.541, 6.781]]}}, "run_times": ["melt and quench on the learned potential PET-MAD-S 1.6, 6 runs (98 to 101 atoms): 7,139 to 14,833 s each on 4 vCPUs (Intel Xeon).", "r²SCAN response to a field in our DFT code, 4 runs (98 to 101 atoms): 29 to 34 s each on one H100."]}